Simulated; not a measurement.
{"formula": "Ba2TiSnO6", "space_group": "Fm-3m", "property": "point defect", "of": {"defect": "Sn vacancy"}, "method": {"name": "HSE06 supercell at one k-point, with the atoms held where r²SCAN left them after a search in PBEsol, and corrected for its size", "program": "VASP 6.6.1, with our DFT code for the band gap and the permittivities, and pydefect 0.10.1 for the correction"}, "notes": ["VASP then ran HSE06 on seven of the defect's structures and on the perfect cell, with the atoms held. Those are the states that were stable in r²SCAN or might become so, and the hybrid hasn't tested any other charge. The valence-band top is the perfect cell's highest level, moved by r²SCAN's step from its k-point to the true top, and the gap of 4.5 eV is HSE06's by our DFT code. These values leave out spin–orbit coupling, which hardly changes the ground state's gap.", "At a charge of −2 or above, the vacancy's holes can bond the anions around it in many ways. So further starting structures brought those anions together, or moved one towards the empty site. The most promising new structures, if any, were also relaxed in r²SCAN, and count where it finds them clearly lower. A still lower one isn't ruled out.", "Only the nearest neighbours are listed, so longer bonds may be left out.", "In such a compound of Ti, HSE06's gap may be too wide as well as too narrow, and the levels' depths err with it.", "The remaining notes are on the crystal's structure and ground state.", "In a wide-gap oxide of Ti, V, Nb, Ta, Mo or W, the gap in r²SCAN is typically 0 to 15% below the measured edge of absorption, by our tests."], "caution": "Some of these results are doubtful; see the notes after them.", "values": {"host_band_gap_eV": 4.48, "stable_charges": null, "transition_levels": [{"charges": "+2/+1", "above_valence_band_eV": 0.69, "below_conduction_band_eV": 3.79}, {"charges": "+1/-4", "above_valence_band_eV": null, "below_conduction_band_eV": null}]}, "structure": {"cell": {"a": 8.124}, "sites": [["Ba", "8c", 0.25, 0.25, 0.25], ["Ti", "4a", 0, 0, 0], ["Sn", "4b", 0.5, 0.5, 0.5], ["O", "24e", 0.2441, 0, 0]], "relaxed_in": "r²SCAN", "starting_structure": "a calculated one from the Alexandria database"}, "ground_state": {"method": "r²SCAN", "program": "our DFT code", "energy_above_hull_meV_per_atom": 0, "magnetic_order": "none"}, "notes_on_the_results": {"notes": ["Charges from +2 to −4 were calculated, in a supercell of 60 atoms whose images lie 9.9 Å apart. There, at one mean-value k-point, away from Γ, VASP relaxed 37 defect structures with PBEsol, and then, with r²SCAN, the best at each charge that the defect held. A relaxation stops, often at its first step in the second functional, once it is predicted to gain under 4 meV more in the first or 8 meV in the second, and that gain is counted. One that runs out of steps may have up to 50 meV left. The size correction (after Kumagai and Oba) uses a static permittivity of 30.", "The study in r²SCAN has these doubts. The closed shell at a charge of 0 came out unstable beside a stable open one, from whose structure it wasn't started. So a lower form or spin of it may have been missed, and its energy and levels aren't settled. With the Fermi level at the valence-band top, Ti on Sn's site and a distant vacancy of Ti together cost 0.5 eV less, so there this vacancy may turn into such a pair. The hybrid ran only on its structures, so a level beside a charge of 0 isn't settled here either.", "As the Fermi level rises through the gap, the defect's charge seems to go from +2 to +1, then −4. (+2/+1) lies 0.69 eV above the valence-band top and 3.79 eV below the conduction-band bottom. (+1/−4) isn't settled, and came out 1.35 eV above the valence-band top and 3.13 eV below the conduction-band bottom. It takes more than one electron at once (negative U), and there the charge 0 lies 0.21 eV higher, −1 lies 0.16 eV higher, −2 lies 1.11 eV higher and −3 lies 0.55 eV higher.", "Counting from the valence-band top, the study from r²SCAN's energies, in the same gap, has (+2/+1) at 0.65 eV; (+1/−4) at 1.31 eV. Not all of that study's levels are settled.", "At a charge of −4, its 6 nearest O (at first 2.08 Å away) move about 0.2 Å outwards. At a charge of +1, with one unpaired electron and 94% of the atoms' spin on three O, one O atom nearby moves 1.7 Å, into the empty site, and then has 2 O at 1.36 Å. At a charge of +2, one O atom nearby moves 1.5 Å, and then has 2 O at 1.41 to 1.63 Å, while one other O atom moves 1.2 Å towards the site, and 4 atoms have between them formed 2 O–O bonds of 1.40 Å.", "At a charge of −1, HSE06 leaves a force of 1.3 eV/Å, net of any in the perfect cell, on an atom of a localised state that misses being stable by 0.16 eV, so that state might gain up to some tenths of an eV by relaxing."], "on_the_method": {"known_error": "This sort of defect wasn't checked systematically, but donors' levels deeper than 0.1 eV were 0.3 eV from measured ones on average, and anion vacancies' 0.5 eV."}}, "run_times": {"this_property": ["Our DFT code, HSE06 single point (10 atoms, 4×4×4 k-mesh): 8 s on 16 vCPUs (AMD EPYC).", "Our DFT code, r²SCAN single point with band energies (10 atoms, 5×5×5 k-mesh, bands at 4 k-points): 8 s on 4 vCPUs (Intel Xeon).", "Our DFT code, r²SCAN DFPT Γ-point phonons, permittivity and Born charges with their ground state (10 atoms, 4×4×4 k-mesh, further k-points of its own for the field's response): 24 s on 4 vCPUs (AMD EPYC).", "pydefect, finite-size charge corrections, 43 runs: 1 to 3 s each on 4 vCPUs, summing to 91 s.", "Its runs, timed or not, include those on the perfect crystal, and the semilocal search for the defect's structures."]}}